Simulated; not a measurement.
{"formula": "Sc3AuC", "space_group": "P-6", "property": "Mössbauer parameters", "of": {"nucleus": "197Au"}, "method": {"name": "r²SCAN", "program": "dft", "known_error": "Those of linear gold(I) were 11 to 38% too small, and those of square-planar gold(III) up to 1.9 mm/s off, most of all where the measured one is near zero."}, "notes": ["Spin–orbit coupling is left out, which can move the gradients at and beside Au. In our tests it moved some heavy elements' by next to nothing, and Bi's in Bi₂Se₃ by over half.", "The line was fitted to shifts from −1.47 to +2.45 mm/s, so one outside that range may be further off."], "caution": "The crystal's structure or ground state is in some doubt; see the notes after the results.", "values": {"sites": {"Au1": {"isomer_shift_mm_per_s": null, "quadrupole_splitting_mm_per_s": -2.86, "Vzz_1e21_V_per_m2": -26.9, "asymmetry": 0, "Vzz_axis": "along c"}, "Au2": {"isomer_shift_mm_per_s": null, "quadrupole_splitting_mm_per_s": -2.81, "Vzz_1e21_V_per_m2": -26.5, "asymmetry": 0, "Vzz_axis": "along c"}}}, "structure": {"cell": {"a": 6.526, "c": 4.72}, "sites": [["Sc", "3j", 0.0268, 0.4272, 0], ["Sc", "3k", 0.3438, 0.2408, 0.5], ["Au", "1a", 0, 0, 0], ["Au", "1d", "1/3", "2/3", 0.5], ["C", "2i", "2/3", "1/3", 0.1684]], "relaxed_in": "r²SCAN", "starting_structure": "a calculated one from the Alexandria database"}, "ground_state": {"method": "r²SCAN", "program": "dft", "energy_above_hull_meV_per_atom": 79, "magnetic_order": "none"}, "notes_on_the_results": {"notes": ["The parameters are for atoms at rest. Velocities are for the γ ray of 77.3 keV. The splitting has the sign of eQVzz, for the ground level's tabulated quadrupole moment Q of +547 mb (Stone, IAEA, INDC(NDS)-0833, 2021). A site's number counts its element's sites in the structure's order.", "At Au1 the isomer shift comes out as +6.64 mm/s.", "At Au2 the isomer shift comes out as +6.13 mm/s.", "By Löwdin's projections in the DFT code, Au1's d orbitals hold 9.52 electrons, and dxy + dx²−y² − (dxz + dyz)/2 − dz² is −0.01, with z along the axis of Vzz; Au2's d orbitals hold 9.50 electrons, and dxy + dx²−y² − (dxz + dyz)/2 − dz² is +0.01, with z along the axis of Vzz. These counts move charge from anions to cations, so they compare only between sites with like neighbours, and to about 0.03 electron. A positive imbalance makes Vzz more positive, but uneven p orbitals, which aren't counted, often outweigh it.", "The isomer shift is against a source in Pt, from the density at the nucleus by a straight line that is fitted to the measured shifts of 12 sites. It misses those by nearly a fifth of their range, so the shift isn't given as a value.", "The remaining notes are on the crystal's structure and ground state.", "The crystal lies 79 meV per atom above another structure of this formula, one from OQMD in space group Pnma."]}, "run_times": {"this_property": ["r²SCAN single point with electric field gradients (10 atoms, 2,873 k-points): 97 s on 4 vCPUs (Intel Xeon).", "r²SCAN single point with electric field gradients on a coarser k-mesh as a check (10 atoms, 1,400 k-points): 62 s on 4 vCPUs (Intel Xeon).", "r²SCAN single point (10 atoms, 704 k-points): 68 s on 4 vCPUs (Intel Xeon).", "Together these used 15 vCPU-minutes."]}}